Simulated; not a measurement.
{"formula": "TiMnPt14", "space_group": "P4/mmm", "property": "Bader charges", "method": {"name": "r²SCAN, with Bader's analysis of the density", "program": "our DFT code", "known_error": "In our tests on over 100 crystals, our DFT code's and VASP's mean charges of an element differed by 0.01 e in the median, and by about 0.3 e at most, in perchlorates, where our DFT code's match a calculation with all the electrons."}, "notes": ["Sites are numbered by element in the order of the structure's list, and are given only where an element's atoms differ by 0.05 e or more.", "A Bader charge is not an oxidation state: in a salt it's usually smaller, and in an alloy it also counts how the atoms share the space.", "Our own script averages the atoms' charges, and gives any maximum of the density on a bond between two like atoms of a non-metal or metalloid to those atoms.", "Electrons between the atoms, as in an electride, count as an atom's unless the density has a maximum there.", "The values leave out spin–orbit coupling.", "The remaining notes are on the crystal's structure and ground state.", "r²SCAN can give a metal moments that are too large, or that the real one lacks, and can choose the wrong order."], "structure": {"cell": {"a": 5.535, "c": 7.908}, "sites": [["Ti", "1a", 0, 0, 0], ["Mn", "1c", 0.5, 0.5, 0], ["Pt", "1b", 0, 0, 0.5], ["Pt", "1d", 0.5, 0.5, 0.5], ["Pt", "2e", 0, 0.5, 0.5], ["Pt", "2f", 0, 0.5, 0], ["Pt", "8r", 0.2489, 0.2489, 0.2429]], "relaxed_in": "r²SCAN", "starting_structure": "a calculated one from the Alexandria database"}, "values": {"mean_charges_e": {"Ti": 1.71, "Mn": 1.13, "Pt": -0.2}, "charges_of_unlike_sites_e": {"Pt1": -0.02, "Pt2": -0.08, "Pt3": -0.06, "Pt4": -0.36, "Pt5": -0.24}, "mean_basin_volumes_Å3": {"Ti": 8.6, "Mn": 9.4, "Pt": 16.0}}, "ground_state": {"method": "r²SCAN", "program": "our DFT code", "energy_above_hull_meV_per_atom": 33, "magnetic_order": "antiferromagnetic"}, "run_times": {"this_property": ["Our DFT code, r²SCAN single point with Bader charges (32 atoms, 432 k-points, spin-polarised): 87 s on 16 vCPUs (AMD EPYC)."]}}